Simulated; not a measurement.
{"formula": "Li4AuTl3", "space_group": "P4/mmm", "property": "Bader charges", "method": {"name": "r²SCAN, with Bader's analysis of the density", "program": "our DFT code", "known_error": "In our tests on over 100 crystals, our DFT code's and VASP's mean charges of an element differed by 0.01 e in the median, and by about 0.3 e at most, in perchlorates, where our DFT code's match a calculation with all the electrons."}, "notes": ["Sites are numbered by element in the order of the structure's list, and are given only where an element's atoms differ by 0.05 e or more.", "A Bader charge is not an oxidation state: in a salt it's usually smaller, and in an alloy it also counts how the atoms share the space.", "Our own script averages the atoms' charges, and gives any maximum of the density on a bond between two like atoms of a non-metal or metalloid to those atoms.", "Electrons between the atoms, as in an electride, count as an atom's unless the density has a maximum there.", "The values leave out spin–orbit coupling."], "structure": {"cell": {"a": 3.361, "c": 13.443}, "sites": [["Li", "2g", 0, 0, 0.1009], ["Li", "2g", 0, 0, 0.3649], ["Au", "1c", 0.5, 0.5, 0], ["Tl", "1d", 0.5, 0.5, 0.5], ["Tl", "2h", 0.5, 0.5, 0.2315]], "relaxed_in": "r²SCAN", "starting_structure": "a calculated one from the Alexandria database"}, "values": {"mean_charges_e": {"Li": 0.86, "Au": -1.18, "Tl": -0.76}, "charges_of_unlike_sites_e": {"Tl1": -0.85, "Tl2": -0.71}, "mean_basin_volumes_Å3": {"Li": 3.7, "Au": 31.2, "Tl": 35.3}}, "ground_state": {"method": "r²SCAN", "program": "our DFT code", "energy_above_hull_meV_per_atom": 0, "magnetic_order": "none"}, "run_times": {"this_property": ["Our DFT code, r²SCAN single point with Bader charges (8 atoms, 576 k-points): 15 s on 4 vCPUs (Intel Xeon)."]}}